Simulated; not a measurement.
{"formula": "CuMoO4", "space_group": "P-1", "property": "thermal expansion", "method": {"name": "the quasi-harmonic approximation to first order (Grüneisen's relation), by finite displacements in r²SCAN", "program": "The DFT code for the forces and stresses, with our own scripts for the phonons and their sums", "known_error": "In our test of r²SCAN on 31 insulators without moments, mostly simple and all bonded in three dimensions, which left out unsettled results, the mean coefficient near 300 K was typically 9% from the measured one, and nine in ten were within 20%."}, "notes": ["Wavevectors q are in the reciprocal axes of the conventional cell.", "The remaining notes are on the crystal's structure and ground state.", "A non-collinear magnetic order, of which none was calculated, may be lower.", "r²SCAN can choose the wrong magnetic order, or give one to a crystal that really has none."], "caution": "The crystal's structure or ground state is in some doubt; see the notes after the results.", "structure": {"cell": {"a": 4.743, "b": 4.859, "c": 5.881, "alpha": 88.54, "beta": 80.58, "gamma": 86.97}, "sites": [["Cu", "2i", 0.011, 0.2476, 0.3464], ["Mo", "2i", 0.464, 0.2565, 0.8247], ["O", "2i", 0.2337, 0.9028, 0.3796], ["O", "2i", 0.2482, 0.4317, 0.6466], ["O", "2i", 0.2807, 0.9543, 0.9084], ["O", "2i", 0.2885, 0.4261, 0.1225]], "relaxed_in": "r²SCAN", "starting_structure": "a measured one from the Crystallography Open Database"}, "values": {"mean_linear_expansion_at_300_K_1e-6_per_K": null}, "ground_state": {"method": "r²SCAN", "program": "dft", "energy_above_hull_meV_per_atom": 0, "magnetic_order": "antiferromagnetic"}, "notes_on_the_results": {"notes": ["The expansion isn't settled, since its wavevectors have to be checked by a finer set, which would probably take longer than a run is given here. The numbers that follow may be far off, and aren't counted as results. The phonons are frozen waves at 2 special wavevectors, in supercells of up to 48 atoms, with the crystal pulled and pushed by up to 0.8%. The wavevectors were chosen from the lattice alone, since none of the learned potentials could guide the choice.", "At 300 K the mean linear coefficient is 10.0 × 10⁻⁶/K: 15.4 along a, 8.2 along b and 10.8 along c. The mean coefficient is 6.2 at 100 K, 9.0 at 200 K, 10.5 at 400 K, 10.7 at 500 K, 10.9 at 700 K and 11.0 at 1000 K, and averages 10.8 from 300 to 1000 K. By 1300 K its length in one direction has changed by over 1.7%, beyond which this first-order theory isn't trusted. At face value, and if the crystal stays solid, it gives 11.1 at 1300 K. The modes and the stiffness are kept as at 0 K, so above 300 K a real crystal's coefficient usually rises further than these do.", "At 300 K the coefficient is the mean Grüneisen parameter, 0.80, times the heat capacity, 2.76 J/(K cm³), over three times the bulk modulus, 73.1 GPa by Reuss's bound, all at the volume that zero-point motion gives at 0 K. The first two multiply to the thermal pressure coefficient, by which the pressure rises at fixed volume: 2.20 MPa/K. The full quasi-harmonic approximation, which lets the crystal soften as it swells, gives 11.0 × 10⁻⁶/K, and in insulators tends to overshoot. Here the full approximation takes each frequency as a straight line in the strain. In our test on seven cubic crystals, a fifth to a third of its rise over the first-order value came from that simplification.", "The lowest third of the modes, at 153 cm⁻¹ on average and with 36% of their kinetic energy on Cu, have a Grüneisen parameter of 1.31, and add 7.0 × 10⁻⁶/K to the mean coefficient. For the middle third (328 cm⁻¹, 75% on O) those are 0.51 and 2.3, and for the highest (661 cm⁻¹, 91% on O) 0.25 and 0.7. Each parameter may be off by 0.4 or more. Modes with a negative Grüneisen parameter cancel 1% of what the rest adds.", "In so low a symmetry the expansion's principal directions needn't be the cell's axes. The three principal coefficients are −3.7, 9.9 and 23.8 × 10⁻⁶/K at 300 K. The lowest lies at 57° to a, 62° to b and 55° to c, and the highest at 34° to a, 72° to b and 51° to c. At that rate α changes by +0.12°, β changes by −1.27° and γ changes by −0.80° for each 1000 K.", "Zero-point motion changes the static crystal's volume by +0.49%, and warming to 300 K by a further +0.61%, which makes 11.25 Å³ per atom. That takes the bulk modulus from the static crystal's 75.1 GPa to 68.1. The heat capacity at 300 K is 18.6 J/(K·mol of atoms) at constant volume, and 18.7 at constant pressure.", "The calculated modes' frequencies follow, in cm⁻¹ at the volume of 0 K, with each one's Grüneisen parameter under an even pressure in brackets. At q = (1/4, −1/4, 0), which stands for 50.0% of the zone: 66 (0.70), 82 (0.74), 97 (3.95), 118 (2.38), 137 (1.21), 161 (0.85), 172 (0.86), 185 (0.34), 198 (0.72), 204 (1.82), 216 (0.42), 237 (0.75), 252 (0.32), 261 (0.86), 266 (0.48), 277 (0.74), 298 (0.41), 313 (0.32), 322 (0.54), 352 (0.38), 360 (0.07), 388 (0.60), 403 (0.55), 419 (0.40), 449 (0.37), 477 (0.28), 503 (0.70), 523 (0.35), 560 (0.07), 629 (0.53), 672 (0.24), 733 (0.26), 812 (−0.40), 818 (−0.21), 870 (−0.11), 889 (−0.06). At q = (1/4, 1/4, 0), which stands for 50.0% of the zone: 64 (3.81), 74 (2.03), 108 (2.59), 116 (1.22), 125 (1.21), 142 (0.68), 148 (1.36), 166 (0.83), 198 (0.80), 210 (0.37), 226 (0.42), 233 (1.07), 244 (1.55), 274 (0.49), 283 (0.57), 289 (0.33), 307 (0.10), 325 (0.37), 333 (0.38), 339 (0.69), 359 (0.46), 385 (0.73), 399 (0.35), 417 (0.34), 433 (0.32), 475 (0.16), 523 (0.35), 523 (0.84), 543 (0.15), 663 (0.31), 677 (0.46), 717 (0.61), 789 (−0.27), 820 (−0.53), 871 (0.12), 886 (−0.32).", "In DFT the crystal has no imaginary mode at the wavevectors that were calculated for these numbers, at the volume that it has at rest. But in the learned potential PET-OMat, which relaxes the structure in place of DFT, the crystal has an imaginary mode of 48i cm⁻¹ at rest or under a slight strain. None of the distortions that DFT tried, which a separate search in learned potentials chose and which were frozen in with nothing relaxed, lowers its energy by as much as 0.3 meV per atom. If it has a very soft mode after all, so few wavevectors miss what that adds. Left out are defects, melting and other changes of phase, and any anharmonicity beyond the modes' shift with strain. The spins are held in their order of 0 K at every temperature, so the change of volume as that order is lost, as in Invar, is left out too, as is their heat capacity. Heat's excitation of an ion's low-lying d or f levels isn't calculated, so where such levels are unequally filled the axes can be far off.", "A separate calculation of its harmonic spectrum, by frozen waves, found no imaginary mode at its own wavevectors.", "The remaining notes are on the crystal's structure and ground state.", "Without a U, the gap in r²SCAN of a compound with moments on an open d shell can be several times too narrow."]}, "run_times": {"this_property": ["The learned potential PET-OMat, relaxation, and quasi-harmonic phonons in supercells (12-atom unit cell): 5.0 min on 4 vCPUs (AMD EPYC).", "The learned potential PET-OMat, search for soft phonons and shears in small supercells, with nothing relaxed (24-atom unit cell, 8 irreducible q-points): 45 s on 4 vCPUs (AMD EPYC).", "The learned potential PET-MAD, search for soft phonons and shears in small supercells, with nothing relaxed (24-atom unit cell, 8 irreducible q-points): 54 s on 4 vCPUs (AMD EPYC).", "r²SCAN single point, 528 runs (spin-polarised): from 12 s (24 atoms, 96 k-points) to 4.6 min (48 atoms, 48 k-points) on 16 vCPUs (Intel Xeon), summing to 13 h.", "Together these used 210 vCPU-hours."]}}